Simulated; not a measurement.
{"formula": "BiInO4", "space_group": "P2/c", "property": "surface energy and band edges", "of": {"face": "(0 1 0)", "termination": "2 O, with In at 0.40 Å beneath it as cut"}, "method": {"name": "r²SCAN on a slab, with HSE06 for the band edges that are marked so", "program": "dft", "known_error": "In our tests on ten faces, ionisation energies were on average 0.4 eV off in HSE06 and 0.8 in r²SCAN, and up to 1.1 and 1.7 too low (MgO), and seven faces' affinities 0.3 and 0.4 eV off on average, and up to 0.9 and 1.2; the surface energy is untested."}, "notes": ["The cut breaks 15.0 In–O (2.20 Å) bonds per nm², for the two new faces together.", "The slab is bare and stoichiometric. A learned potential (PET-OMat) chose its cut and starting positions, from which r²SCAN relaxed it, with its middle held. A reconstruction may have been missed.", "The remaining notes are on the crystal's structure and ground state.", "The gap of an oxide of Zn, Cd, In or tetravalent Sn in r²SCAN is often half the real one."], "values": {"surface_energy_J_per_m2": 1.13, "ionisation_energy_eV": 7.71, "electron_affinity_eV": 7.48, "ionisation_energy_hse06_eV": 8.55, "electron_affinity_hse06_eV": 7.44, "gap_at_face_eV": 0.23, "tensile_surface_stress_averaged_over_directions_N_per_m": 1.9, "outer_atoms_move_out_from_slab_middle_A": {"O": 0.04}}, "structure": {"cell": {"a": 4.947, "b": 5.876, "c": 5.395, "beta": 91.66}, "sites": [["Bi", "2e", 0, 0.1746, 0.25], ["In", "2f", 0.5, 0.6725, 0.25], ["O", "4g", 0.2277, 0.0991, 0.9301], ["O", "4g", 0.2663, 0.3965, 0.4183]], "relaxed_in": "r²SCAN", "starting_structure": "a calculated one from the Open Quantum Materials Database", "slab": {"atoms": 36, "thickness_A": 17.6, "surface_cell": {"a": 4.95, "b": 5.39, "gamma": 91.7}}}, "ground_state": {"method": "r²SCAN", "program": "dft", "energy_above_hull_meV_per_atom": 28, "magnetic_order": "none"}, "notes_on_the_results": {"notes": ["The values leave out spin–orbit coupling, which takes the crystal's gap from 0.23 to 0.26 eV, and can move both band edges."]}, "run_times": {"this_property": ["The learned potential PET-OMat, first guess at the structure, which DFT may not use (12 atoms): 6 s on 4 vCPUs (AMD EPYC).", "The learned potential PET-OMat, screening and relaxations of candidate slabs, 3 runs (at most 128 atoms): from 46 s (1 face) to 5.9 min (14 faces) on 16 vCPUs (AMD EPYC), summing to 8.8 min.", "r²SCAN relaxation in a fixed cell, 8 runs (cell with vacuum): from 16 s (24 atoms, 25 k-points, 4 steps) to 2.4 min (60 atoms, 35 k-points, 6 steps) on 16 vCPUs (Intel Xeon), summing to 7.5 min.", "r²SCAN single point, 12 runs: from 13 s (36 atoms, 12 k-points, cell with vacuum) to 5.0 min (60 atoms, 88 k-points, cell with vacuum) on 16 vCPUs, summing to 16 min.", "r²SCAN single point, 4 runs: from 17 s (24 atoms, 12 k-points, cell with vacuum) to 24 s (12 atoms, 176 k-points) on 4 vCPUs (Intel Xeon), summing to 83 s.", "r²SCAN single point with band energies, 3 runs (cell with vacuum): from 42 s (36 atoms, 36 k-points, bands at 38 k-points) to 2.9 min (72 atoms, 64 k-points, bands at 20 k-points) on 16 vCPUs, summing to 5.2 min.", "r²SCAN single point with band energies, 2 runs (12 atoms, bands at 1 k-point): 11 s (126 k-points) and 15 s (112 k-points) on 4 vCPUs (Intel Xeon).", "HSE06 single point with band energies (12 atoms, 112 k-points, bands at 2 k-points): 27 s on 16 vCPUs (Intel Xeon).", "HSE06 single point, 3 runs (cell with vacuum): from 53 s (24 atoms, 12 k-points) to 3.5 min (48 atoms, 9 k-points) on 16 vCPUs, summing to 6.5 min.", "Together these used 12 vCPU-hours.", "These runs were for 4 cuts of its faces together."]}}